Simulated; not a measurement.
{"formula": "CuMnO2", "space_group": "C2/m", "property": "relaxed structure and ground state", "method": {"name": "PBE+D3", "program": "dft", "in_general": "The crystal is relaxed with density functional theory in a plane-wave PAW code, using PBE+D3, with spin. That is PBE, a GGA functional, with the D3(BJ) correction for dispersion forces. DFT starts from a learned potential's guess (PET-MAD or PET-OMat) where that lies near the starting structure, and from the starting structure too where the guess goes far. A few collinear magnetic orders are tried wherever a moment survives, and the relaxation keeps the starting symmetry unless such an order lowers it. All this is at 0 K, for perfectly ordered crystals, without zero-point energy, spin–orbit coupling or a Hubbard U."}, "structure": {"cell": {"a": 5.57, "b": 2.862, "c": 5.906, "beta": 103.47}, "sites": [["Cu", "2a", 0, 0, 0], ["Mn", "2d", 0, 0.5, 0.5], ["O", "4i", 0.0928, 0, 0.3195]], "relaxed_in": "PBE+D3", "starting_structure": "a calculated one from the Materials Project", "before_relaxation": {"space_group": "C2/m", "cell": {"a": 5.575, "b": 2.893, "c": 5.875, "beta": 103.97}, "sites": [["Cu", "2a", 0, 0, 0], ["Mn", "2d", 0, 0.5, 0.5], ["O", "4i", 0.095, 0, 0.32]]}}, "values": {"volume_Å3_per_atom": 11.45, "density_g_per_cm3": 5.46, "formation_energy_eV_per_atom": -1.186, "band_gap_eV": 0.56, "least_direct_gap_eV": 0.78, "magnetic_order": "antiferromagnetic", "net_spin_moment_μB_per_formula_unit": 0.0, "largest_atomic_spin_moment_μB": 3.09}, "notes_on_the_results": {"notes": ["Relaxed CuMnO₂: space group C2/m, 4 atoms in the primitive cell, 11.45 Å³ per atom, 5.46 g/cm³", "Neighbours: Cu has 2 O at 1.84 Å (180° apart) and 2 Cu at 2.86 Å. Mn has 6 O (4 at 1.93 and 2 at 2.27 Å) [MnO₆ octahedron, uneven bonds, angles 84 to 96°]. O has 1 Cu at 1.84 Å and 3 Mn (2 at 1.93 and 1 at 2.27 Å). The shortest Mn–Mn distance is 2.86 Å and Cu–Mn 3.28 Å.", "Formation energy: −1.186 eV per atom, from fcc Cu (space group Fm-3m), antiferromagnetic γ-Mn (space group I4/mmm, not its usual form) and O₂ molecules.", "Magnetism: antiferromagnetic, with no net moment. Spins are opposed in all of the Mn–Mn pairs at 2.86 Å and in half at 3.13 Å. The spins form alternating (110) layers, 2.5 Å apart. The moments within atomic spheres, whose radii are about 0.4 of each atom's shortest bond and so grow with it, are Mn ±3.09, O ±0.04 μB.", "This is the lowest state found from 12 collinear starts. On the structure relaxed from parallel spins, rougher runs with fewer k-points give the states these energies in meV per Mn, by the share of Mn–Mn pairs that are opposed: this order (all at 2.89 Å, half at 3.15 Å, all at 5.60 Å and none at 5.88 Å), −86; all at 2.89 Å, half at 3.15 Å, all at 5.60 Å and all at 5.88 Å, −85; all at 2.89 Å, half at 3.15 Å, none at 5.60 Å and none at 5.88 Å, −82; all at 2.89 Å, half at 3.15 Å, none at 5.60 Å and all at 5.88 Å, −80; parallel, 0. With each relaxed and with the full k-points, this state lies 92 meV per Mn below parallel spins. The list leaves out further states, from −32 up. In the list, the state at 0 is a metal.", "This order strains the crystal by up to 0.5%, which is averaged out in the structure above.", "Band gap (PBE+D3): 0.56 eV, indirect. The least direct gap is 0.78 eV. That is in the zone of the magnetic cell, which is twice as large as the crystal's primitive cell and folds its bands."]}, "run_times": {"this_calculation": ["PBE+D3 single point, 14 runs (spin-polarised): from 5 s (4 atoms, 384 k-points, light settings) to 11 s (16 atoms, 96 k-points, light settings) on 4 vCPUs (AMD EPYC), summing to 1.8 min.", "PBE+D3 single point, 2 runs (spin-polarised): 6 s (16 atoms, 120 k-points, light settings) and 7 s (8 atoms, 450 k-points) on 16 vCPUs (AMD EPYC).", "PBE+D3 relaxation, 3 runs (spin-polarised, 6 steps): from 5 s (4 atoms, 768 k-points) to 34 s (4 atoms, 4,608 k-points) on 16 vCPUs (AMD EPYC), summing to 48 s.", "PBE+D3 single point with band energies, 3 runs (8 atoms, 450 k-points, spin-polarised): from 10 s (bands at 30 k-points) to 35 s (bands at 730 k-points) on 16 vCPUs (Intel Xeon), summing to 57 s.", "s-dftd3, D3 dispersion energies at several volumes (4 atoms): 1 s on 4 vCPUs (Intel Xeon).", "Together these used 39 vCPU-minutes."]}}